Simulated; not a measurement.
{"property": "XPS core-level shifts at a defect", "host": "fluorite CaF₂", "formula": "CaF2", "space_group": "Fm-3m", "defect": "an interstitial H", "symbol": "H_i(-1)", "charge": -1, "series": ["Core-level shifts of the host's atoms around an interstitial guest in fluorite CaF₂"], "method": "Every value is calculated by DFT, and not measured, in the plane-wave PAW program VASP 6.6.1. The cell has 120 sites, on a lattice from r²SCAN in our DFT code, with one mean-value k-point, a cutoff of 410 eV and the PAW files Ca_sv, F and H. The start is the lowest state of this charge in an earlier search of many sites, shapes and spins, in r²SCAN and HSE06. Its relaxation is in the meta-GGA r²SCAN, as a closed shell. That state's bonds, charges and core levels are used to choose at most three atoms, within 5.5 Å of the defect. On that structure, r²SCAN, the screened hybrid HSE06 and the GGA PBEsol give each one's binding energy as the difference of two total energies (ΔSCF), without and with a whole core hole. Its electron leaves the cell, the valence electrons relax, and the atoms and the other core electrons are held. The hole has no spin, and there is no spin–orbit coupling. Such an energy holds a constant of the PAW file, so only its shift is given, from a reference in the same supercell. Our own code aligns each cell with the perfect one by its far atoms' core levels, and takes out the potential of a charged defect's images, as Kumagai and Oba's point charges (Phys. Rev. B 89, 195205) in the crystal's calculated static permittivity. Bader charges are from critic2, with the smooth valence density summed in the whole density's basins, so they can differ from all-electron ones. The warm-ups start from neutral atoms' density, which in a charged cell draws a harmless warning from VASP's mixer (BRMIX).", "definitions": "A positive shift is to a higher binding energy. It's that between two peaks of one sample, with one Fermi level, in the limit of few defects. A defect that moves the Fermi level also moves all the peaks together, which isn't counted. A charged defect's own potential is counted, with no screening by free carriers or by a nearby defect of the other sign. The initial-state part is from the Kohn–Sham core level in the ground state, and the screening part is the rest, which is negative where the electrons screen the hole better than at the reference. The final state is the one that an SCF with a closed shell reached, and there are no satellites, widths or intensities. Few atoms lie beside a dilute defect, so a shift doesn't show that its peak could be seen. A small v is a vacancy.", "lab_check": "This method missed its lab check, whose mark was a mean miss of 25%. On 36 shifts of a host's atom with one or two known bonds changed, r²SCAN's mean miss was 0.63 eV, or 56% of the measured shifts' mean size (59% in HSE06 and 52% in PBEsol). Of the 34 that were measured at 0.3 eV or more, it gave 33 the right sign and 1 almost no shift, but it gave the smaller shift of Si–H in silicon the wrong sign. All are lines of O, C, Si, Ge or As, so no metal's line was checked, and none was measured at a lone defect in a bulk crystal. They are of the same bond at a surface, at an interface or in a film, where its strain, screening and charge differ. Our shift was too large in 13 of the 14 where our defect was charged (mostly O–H), and too small in 15 of the 22 where it was neutral. On 6 shifts between two forms of a guest, mostly in heavily doped or implanted samples, r²SCAN's mean miss was 2.55 eV (89%), with every sign right. Most of that miss is from two shifts in SiO₂ between forms of opposite charge, which it made about 2.5 times too large.", "known_error": "In our tests in r²SCAN, a cell about twice as large moved 35 shifts at 16 charged defects by a mean 0.02 eV (1.5% of their mean size) and at most 0.08, and 12 shifts at 6 neutral ones by a mean 0.04 eV (6%) and at most 0.15, at a deep defect in silicon. A cutoff of 600 eV with harder PAW files for the light elements moved 20 shifts by a mean 0.01 eV (0.7%). Like atoms' core levels in the perfect cells differ by up to 0.04 eV, and mostly by under 0.01, so a shift of under 0.1 eV means little. Searching 61 defects again, with three times the random moves, found a lower state at 7 of their 183 stable charges (4%).", "notes": ["A list of an atom's neighbours stops at twelve or fourteen, and may skip mere contacts, so more atoms can lie within its range of lengths.", "H has no core level."], "lines": [{"line": "F 1s", "atom": "F4", "which": "of the F at and around the defect, the one with the largest initial-state shift, which is on or near a site of its own, 2.5 Å from the nearest part of the defect", "neighbours_in_r²SCAN": "4 Ca at 2.25 to 2.34 Å", "Bader_charge_in_r²SCAN_e": -0.85, "against": "the line of F in the perfect crystal", "shift_eV": {"r²SCAN": -0.63, "HSE06": -0.64, "PBEsol": -0.59}, "agreement_between_methods": "The three methods agree on the sign. They span 0.05 eV, or 8% of their mean size.", "parts_in_r²SCAN_eV": {"initial_state": -0.55, "screening": -0.08}, "alignment_and_images_included_in_r²SCAN_eV": -0.44, "reference_sites_in_r²SCAN": [{"neighbours": "4 Ca at 2.35 Å", "Bader_charge_e": -0.85}]}, {"line": "Ca 2p", "atom": "Ca17", "which": "of the Ca at and around the defect, the one with the largest initial-state shift, which is on or near a site of its own, 4.7 Å from the nearest part of the defect", "neighbours_in_r²SCAN": "8 F at 2.25 to 2.37 Å", "Bader_charge_in_r²SCAN_e": 1.68, "against": "the line of Ca in the perfect crystal", "no_value": {"r²SCAN": "With the core hole, the electrons didn't pass our tests of convergence."}}], "structure_in_r²SCAN": {"shape": "One H lies between the sites, with 8 F at 2.50 Å and 4 Ca at 2.59 Å.", "largest_force_eV_per_Å": 0.02, "triplet_above_the_closed_shell_at_this_structure_and_k_point_eV": 5.29, "nearest_and_most_shifted_atoms": {"columns": "atom, x, y and z (Å from the defect's middle), Bader charge (e), and initial-state shift (eV; Ca 2p and F 1s) from its own site in the perfect crystal, or for one of the defect's own atoms from its reference", "rows": ["H1 0.000 0.000 0.000 -0.68 –", "F2 1.442 1.442 -1.442 -0.85 -0.54", "F3 -1.443 1.442 -1.442 -0.85 -0.53", "F4 1.443 1.442 1.443 -0.85 -0.55", "F5 1.442 -1.443 1.443 -0.85 -0.53", "F6 -1.442 -1.443 1.443 -0.85 -0.53", "F7 -1.443 -1.443 -1.441 -0.85 -0.55", "F8 -1.444 1.441 1.443 -0.85 -0.54", "F9 1.444 -1.443 -1.441 -0.85 -0.54", "Ca10 0.000 2.589 0.001 +1.68 -0.45", "Ca11 0.000 -0.001 -2.589 +1.68 -0.45", "Ca12 2.590 0.000 0.001 +1.68 -0.45", "Ca13 -2.591 -0.001 0.000 +1.68 -0.45", "Ca14 0.000 -0.001 2.592 +1.68 -0.45", "Ca15 0.000 -2.592 0.002 +1.68 -0.45", "F16 4.086 1.359 1.360 -0.85 -0.53", "Ca17 2.743 2.741 2.742 +1.68 -0.53"]}, "primitive_cell_Å": ["2.7193 -2.7193 0.0000", "-2.7193 0.0000 -2.7193", "2.7193 2.7193 0.0000"], "supercell_matrix": [[-4, -3, -1], [-2, 2, 1], [-2, -3, -4]], "nearest_image_Å": 12.8}, "run_times": ["r²SCAN relaxation in VASP, with core levels and a triplet's single point (121 atoms): 359 s on 16 vCPUs (AMD EPYC).", "r²SCAN relaxation of the perfect cell in VASP, with core levels (120 atoms): 213 s on 16 vCPUs (AMD EPYC).", "r²SCAN single points without a core hole and with each, in VASP, from a semilocal warm-up, 3 runs (120 to 121 atoms): 444 to 1,599 s each on 16 vCPUs (AMD EPYC, Intel Xeon).", "HSE06 single point without a core hole, in VASP, from a semilocal warm-up, 2 runs (120 to 121 atoms): 981 to 1,005 s each on 16 vCPUs (AMD EPYC).", "HSE06 single point with a core hole, in VASP, from a semilocal warm-up, 2 runs (120 to 121 atoms): 835 to 1,080 s each on 16 vCPUs (AMD EPYC).", "PBEsol single points without a core hole and with each, in VASP, from a semilocal warm-up, 2 runs (120 to 121 atoms): 162 to 739 s each on 16 vCPUs (AMD EPYC, Intel Xeon).", "PBEsol single point without a core hole, in VASP, from a semilocal warm-up (120 atoms): 163 s on 16 vCPUs (AMD EPYC).", "r²SCAN single point in VASP, and its Bader charges in critic2, 2 runs (120 to 121 atoms): 223 to 225 s each on 16 vCPUs (AMD EPYC, Intel Xeon)."]}